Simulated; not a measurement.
{"formula": "Gd2MgCrO6", "space_group": "P-1", "property": "effective masses", "method": {"name": "r²SCAN+U without spin–orbit coupling or phonons, as the bare bands' conductivity masses, averaged over each edge's carriers at 300 K", "program": "The DFT code and BoltzTraP2 26.3.1"}, "notes": ["A carrier's mass is the harmonic mean over directions.", "The distance to the next band is the least at one k-point, among the states within 0.1 eV of the edge.", "Spin–orbit coupling on its heavy atoms can change the masses markedly.", "The moments are held in their order, which a real crystal may have lost at 300 K. Another order, even of nearly the same energy, can halve or double a heavy mass.", "Values are capped at 50 mₑ. A heavier mass is only rough, and the interpolation's noise can make it far too light.", "These masses can depend strongly on the U, and with the same U two codes differed by a quarter in one of our tests. Real carriers in such a crystal may hop as small polarons, which are left out.", "The remaining notes are on the crystal's structure and ground state.", "In our tests on oxides, the gap in r²SCAN with a U missed measured ones by 0.5 eV on average, and was about as often too wide as too narrow.", "r²SCAN+U can choose the wrong magnetic order, or give one to a crystal that really has none."], "caution": "Some of these results are doubtful; see the notes after them.", "structure": {"cell": {"a": 5.345, "b": 5.385, "c": 5.399, "alpha": 119.4, "beta": 90.47, "gamma": 119.25}, "sites": [["Gd", "2i", 0.232, 0.4834, 0.7299], ["Mg", "1a", 0, 0, 0], ["Cr", "1f", 0.5, 0, 0.5], ["O", "2i", 0.198, 0.0002, 0.3187], ["O", "2i", 0.2023, 0.5088, 0.3125], ["O", "2i", 0.3638, 0.094, 0.8387]], "relaxed_in": "r²SCAN+U (U = 1 eV on Cr)", "starting_structure": "a calculated one from the Alexandria database"}, "values": {"electron_mass_mₑ": 3.4, "electron_masses_by_direction_mₑ": {"along a": 1.4, "at 12° from the normal to the ab plane": 6.0, "at 24° from [01−1]": 40}, "electron_density_of_states_mass_mₑ": 4.8, "effective_density_of_conduction_states_at_300_K_per_cm3": 2.6e+20, "distance_to_the_next_conduction_band_of_its_spin_eV": 1.48, "hole_mass_mₑ": 6.2, "hole_masses_by_direction_mₑ": {"at 12° from [011]": 3.6, "at 13° from [110]": 5.3, "at 2° from [101]": "over 50"}, "hole_density_of_states_mass_mₑ": 9.0, "effective_density_of_valence_states_at_300_K_per_cm3": 6.8e+20, "distance_to_the_next_valence_band_of_its_spin_eV": 0.03}, "ground_state": {"method": "r²SCAN+U", "program": "dft", "energy_above_hull_meV_per_atom": 32, "magnetic_order": "antiferromagnetic", "kind_of_order_is_decided_in_this_method": false}, "notes_on_the_results": {"notes": ["Holes: 3.59 mₑ at 12° from [011], 5.32 at 13° from [110] and 70 at 2° from [101], with a harmonic mean of 6.24. Their density-of-states mass, with all bands and valleys, is 9.03 mₑ. At the edge's own wavevector, the next band of its spin lies 0.40 eV lower. Among the states within 0.1 eV of the edge, that vertical distance falls to about 0.03 eV.", "The gap of these bands, 0.87 eV, is well under HSE06's, 2.55, but HSE06 can overstate the gaps of such compounds, so either may be the nearer.", "The magnetic cell is twice as large as the crystal's primitive cell. That folds the bands, so the next band can be the same one, brought from another wavevector.", "The remaining notes are on the crystal's structure and ground state.", "The magnetic order is undecided, since the lowest states are too close to rank with confidence.", "The gap depends on the order: in r²SCAN+U and on the same k-points, another state, with a net moment of 16.0 μB per formula unit, has a gap that is 0.31 eV narrower."], "on_the_method": {"known_error": "We have no test on magnets or on bands as narrow as its electrons' and holes', whose masses depend strongly on the functional and the U, and whose real carriers often hop as small polarons."}}, "run_times": {"this_property": ["r²SCAN+U single point with band energies, 5 runs (20 atoms, 196 k-points, spin-polarised): from 28 s (bands at 211 k-points) to 82 s (bands at 310 k-points) on 16 vCPUs, summing to 4.1 min.", "BoltzTraP2, band interpolation and Boltzmann transport (20 atoms, 6 bands, 617 irreducible k-points): 9 s on 4 vCPUs (Intel Xeon).", "Together these used 66 vCPU-minutes."]}}